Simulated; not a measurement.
{"formula": "C18H13ClN2O", "space_group": "P-1", "property": "band gap", "method": {"name": "HSE06, without phonons or spin–orbit coupling, but for the values that name the coupling", "program": "dft", "known_error": ""}, "notes": ["Coordinates of k are in the reciprocal axes of the conventional cell."], "values": {"band_gap_eV": 2.14, "gap_type": "direct", "valence_top_at": "zone-boundary point k = (0, 0.5, 0.5)", "conduction_bottom_at": "zone-boundary point k = (0, 0.5, 0.5)", "least_direct_gap_eV": 2.14, "band_gap_with_spin_orbit_eV": 2.14}, "structure": {"cell": {"a": 3.765, "b": 11.486, "c": 16.423, "alpha": 86.15, "beta": 85.59, "gamma": 87.95}, "sites": [["C", "2i", 0.0304, 0.4121, 0.2348], ["C", "2i", 0.0346, 0.331, 0.095], ["C", "2i", 0.0416, 0.257, 0.9551], ["C", "2i", 0.0733, 0.9005, 0.1606], ["C", "2i", 0.1045, 0.201, 0.8146], ["C", "2i", 0.1243, 0.3387, 0.0136], ["C", "2i", 0.1419, 0.8457, 0.0224], ["C", "2i", 0.1504, 0.4197, 0.1452], ["C", "2i", 0.1547, 0.5073, 0.2771], ["C", "2i", 0.1614, 0.279, 0.8727], ["C", "2i", 0.1984, 0.9246, 0.0795], ["C", "2i", 0.2613, 0.6288, 0.587], ["C", "2i", 0.2732, 0.6999, 0.6534], ["C", "2i", 0.3133, 0.181, 0.5889], ["C", "2i", 0.3944, 0.6685, 0.5099], ["C", "2i", 0.4265, 0.8099, 0.6389], ["C", "2i", 0.443, 0.1511, 0.4388], ["C", "2i", 0.4566, 0.2211, 0.5047], ["H", "2i", 0.1236, 0.7381, 0.8744], ["H", "2i", 0.132, 0.2475, 0.6151], ["H", "2i", 0.1516, 0.5428, 0.5958], ["H", "2i", 0.2008, 0.2186, 0.7514], ["H", "2i", 0.1721, 0.0997, 0.5891], ["H", "2i", 0.2381, 0.8644, 0.9591], ["H", "2i", 0.2803, 0.4127, 0.9889], ["H", "2i", 0.3097, 0.3569, 0.8548], ["H", "2i", 0.337, 1.0044, 0.0623], ["H", "2i", 0.3233, 0.0662, 0.4484], ["H", "2i", 0.3841, 0.6136, 0.4588], ["H", "2i", 0.4358, 0.863, 0.6906], ["H", "2i", 0.5287, 0.1667, 0.63], ["O", "2i", 0.3447, 0.5001, 0.1197], ["N", "2i", 0.1513, 0.6748, 0.7339], ["N", "2i", 0.2614, 0.5835, 0.3099], ["Cl", "2i", 0.1432, 1.0012, 0.2315]], "relaxed_in": "r²SCAN+rVV10", "starting_structure": "a measured one from the Crystallography Open Database"}, "ground_state": {"method": "r²SCAN+rVV10", "program": "dft", "energy_above_hull_meV_per_atom": 294, "band_gap_eV": 1.53, "magnetic_order": "none"}, "notes_on_the_results": {"notes": ["Spin–orbit coupling doesn't change the gap in r²SCAN on this structure, and so is taken not to change HSE06's.", "The remaining notes are on the crystal's structure and ground state.", "Its volume ends 8% smaller than in the measured structure from which it began. The calculation leaves out thermal and zero-point expansion."]}, "run_times": {"this_property": ["HSE06 single point with band energies (70 atoms, 12 k-points, bands at 4 k-points): 1.8 min on 32 vCPUs (Intel Xeon).", "r²SCAN single point, 2 runs (70 atoms): 14 s (12 k-points) and 21 s (60 k-points) on 16 vCPUs.", "r²SCAN single point with band energies, 3 runs (70 atoms, 12 k-points): from 14 s (bands at 30 k-points) to 30 s (bands at 74 k-points) on 16 vCPUs, summing to 67 s.", "r²SCAN+SOC single point with band energies (70 atoms, 12 k-points, with a search for the band edges over many further k-points): 42 s on 16 vCPUs (AMD EPYC).", "Together these used 96 vCPU-minutes.", "Of these, the runs added for a study of the band edges with spin–orbit coupling (methods run: r²SCAN, r²SCAN+SOC) used 38 vCPU-minutes.", "A calculation may also rest on runs that weren't added for it."]}}